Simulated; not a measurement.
{"formula": "CsLi2Cd2Cl7", "space_group": "I4/mmm", "property": "effective masses", "method": {"name": "r²SCAN+rVV10 without spin–orbit coupling or phonons, as the bare bands' conductivity masses, averaged over each edge's carriers at 300 K", "program": "The DFT code and BoltzTraP2 26.3.1", "known_error": "In our tests against HSE06 with spin–orbit coupling, r²SCAN's mean masses were 8% off for the electrons of 12 semiconductors and 13% off for the holes of nine, which were mostly too light."}, "notes": ["A carrier's mass is the harmonic mean over directions.", "The distance to the next band is the least at one k-point, among the states within 0.1 eV of the edge.", "Coordinates of k are in the reciprocal axes of the conventional cell.", "The remaining notes are on the crystal's structure and ground state.", "The gap of a halide in r²SCAN+rVV10 is typically 25 to 35% too narrow, by our tests."], "values": {"electron_mass_mₑ": 0.51, "electron_masses_by_direction_mₑ": {"in the ab plane": 0.37, "along c": 2.0}, "electron_density_of_states_mass_mₑ": 0.6, "effective_density_of_conduction_states_at_300_K_per_cm3": 1.2e+19, "conduction_bottom_at": "Γ", "distance_to_the_next_conduction_band_eV": 1.22, "hole_mass_mₑ": 1.8, "hole_masses_by_direction_mₑ": {"in the ab plane": 1.2, "along c": 17}, "hole_density_of_states_mass_mₑ": 6.6, "effective_density_of_valence_states_at_300_K_per_cm3": 4.2e+20, "valence_top_at": "zone-boundary point k = (0.5, 0.5, 0)", "distance_to_the_next_valence_band_eV": 0.0}, "structure": {"cell": {"a": 5.235, "c": 20.722}, "sites": [["Cs", "2a", 0, 0, 0], ["Li", "4d", 0, 0.5, 0.25], ["Cd", "4e", 0, 0, 0.3754], ["Cl", "2b", 0, 0, 0.5], ["Cl", "4e", 0, 0, 0.2514], ["Cl", "8g", 0, 0.5, 0.1264]], "relaxed_in": "r²SCAN+rVV10", "starting_structure": "a calculated one from the Alexandria database"}, "ground_state": {"method": "r²SCAN+rVV10", "program": "dft", "energy_above_hull_meV_per_atom": 16, "magnetic_order": "none"}, "notes_on_the_results": {"notes": ["Two bands meet at the valence top, to within 5 meV."]}, "run_times": {"this_property": ["r²SCAN+rVV10 single point with band energies, 2 runs (12 atoms, 36 k-points): 10 s (bands at 1 k-point) and 18 s (bands at 30 k-points) on 4 vCPUs (Intel Xeon).", "r²SCAN+rVV10 single point with band energies, 5 runs (12 atoms, 36 k-points): from 4 s (bands at 132 k-points) to 16 s (bands at 249 k-points) on 16 vCPUs, summing to 53 s.", "BoltzTraP2, band interpolation and Boltzmann transport (12 atoms, 8 bands, 560 irreducible k-points): 17 s on 4 vCPUs (AMD EPYC).", "Together these used 17 vCPU-minutes."]}}